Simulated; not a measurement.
{"material": "amorphous In₅₀Sn₂₅Zn₁₉W₆ oxide", "family": "amorphous oxide semiconductors", "design": {"base": "In", "second": "W", "second_percent": 6, "third": "Zn", "third_percent": 19, "fourth": "Sn", "fourth_percent": 25}, "nominal_atomic_percent": {"In": 19.08, "O": 61.83, "Sn": 9.54, "W": 2.29, "Zn": 7.25}, "method": "One cell of this glass, which learned potentials quenched from the melt and DFT then relaxed. One cell's values scatter about the glass's. Springs kept the hot anions from pairing. So fast a quench leaves more disorder than a real glass has, and the composition may really crystallise or unmix. VASP then calculated the cells in r²SCAN+rVV10 at one k-point, without spin. A cell counts as relaxed if no force is over 0.15 eV/Å. A learned potential proposes how the ions follow a strain or a field, and directions in which it slides are pinned. That can leave one cell's modulus a fifth too high. The moduli are Voigt's averages, an upper bound. Neighbours are counted within 1.32 times the cation's usual distance to its three nearest anions, and their means are over the cations. The mean bond length averages each kind of bond's median. The formation energy is from the elements' crystals and molecules, whose runs had their own cutoff and k-meshes, with no correction. The electrons' responses are plain r²SCAN's. ε∞ is from our DFT code, by perturbation theory on a 3×3×3 mesh, with the cells as VASP had relaxed them. The ions' part of κ is VASP's, with Born charges from a finite field at one k-point. The spectrum is VASP's, of independent electrons on a 3×3×3 mesh, with the empty bands raised by HSE06's shift. Tauc's line is fitted where α is 30,000 to 200,000 per cm, and no gap is given where it ends well below the cells' lowest transitions. The index is at 633 nm, from our DFT code's ε∞, with that spectrum's dispersion.", "check_against_measurements": {"summary": "Against measurements on dense films and bulk glasses of oxides and oxynitrides, this method's mean error, and its root-mean-square error in a change, were: density 1% low and 5% (45 cases); Young's modulus 18% low and 21% (29 cases); index 1% high and 3% (34 cases); dielectric constant κ 3% low and 37% (76 cases); Tauc gap 13% low and 23% (31 cases, and 1 with no value). Over amorphous materials of all sorts, they were 1% high and 2% for 50 bond lengths, and 1% high and 13% for 53 coordination numbers. No formation energy or thermal conductivity was compared. Those cases had ε∞ from VASP's finite field at one k-point, so the index and κ with our DFT code's ε∞ haven't been compared with measurements.", "properties": {"density": {"bar": "met", "least_change_taken_as_resolved": "12%"}, "Young's modulus": {"bar": "missed, with an error in a change of 21% (23% among films), against a bar of 11% and 64% for predicting no change", "least_change_taken_as_resolved": "26%"}, "refractive index": {"bar": "missed, with an error in a change of 4.1% among films, against a bar of 3.5% and 19% for predicting no change", "least_change_taken_as_resolved": "7%"}, "dielectric constant κ": {"bar": "missed, with an error in a change of 37% (45% among films), against a bar of 15% and 90% for predicting no change", "least_change_taken_as_resolved": "57%"}, "mean bond length": {"bar": "missed, with an error in a change of 2.7% among films, against a bar of 2% and 22% for predicting no change", "least_change_taken_as_resolved": "4%"}, "mean coordination number": {"bar": "missed, with an error in a change of 13% (15% among films), against a bar of 10% and 69% for predicting no change", "least_change_taken_as_resolved": "17%"}}}, "atoms_in_the_cell": {"In": 20, "O": 63, "Sn": 10, "W": 2, "Zn": 7}, "density_g_per_cm3": 6.819, "youngs_modulus_gpa": 104.076, "mean_coordination": 5.615, "mean_bond_length_angstrom": 2.1, "formation_energy_ev_per_atom": -1.798, "static_dielectric_constant": 17.912, "refractive_index": 2.18, "tauc_gap_ev": 2.51, "bulk_modulus_gpa": 94.167, "shear_modulus_gpa": 39.549, "electronic_dielectric_constant": 4.49, "hse06_gap_between_levels_at_gamma_ev": 2.254, "failures": [], "structure_from_the_learned_potential": {"cubic_cell_side_angstrom": 10.933, "positions_angstrom": {"In": [[6.064, 8.087, 2.087], [9.592, 7.334, 3.537], [5.534, 10.004, 9.866], [8.183, 9.953, 3.941], [0.22, 5.801, 10.531], [3.624, 5.858, 3.271], [0.033, 3.118, 8.169], [1.106, 3.615, 5.047], [5.237, 4.922, 0.553], [7.639, 4.085, 9.146], [8.205, 5.227, 1.528], [3.136, 7.947, 0.107], [9.739, 6.071, 6.868], [7.348, 1.784, 0.652], [4.747, 9.168, 5.125], [4.726, 3.593, 6.202], [10.883, 9.103, 0.958], [4.523, 2.195, 9.148], [5.127, 6.403, 8.083], [0.831, 8.624, 5.553]], "O": [[5.864, 7.457, 6.386], [0.235, 6.936, 8.443], [7.337, 7.071, 0.865], [4.06, 3.992, 2.276], [0.655, 4.757, 6.701], [1.417, 1.822, 0.091], [6.509, 5.284, 2.829], [7.575, 7.753, 3.834], [3.544, 10.097, 6.529], [2.622, 1.253, 8.671], [8.604, 7.585, 7.901], [8.191, 5.415, 5.309], [1.181, 4.498, 9.209], [7.096, 3.858, 0.425], [8.786, 1.018, 3.954], [0.299, 0.54, 2.667], [7.451, 10.91, 10.549], [3.012, 1.275, 2.244], [6.414, 2.657, 4.969], [9.35, 1.589, 1.307], [3.77, 4.832, 7.613], [4.69, 1.688, 7.102], [6.55, 4.219, 7.233], [9.547, 9.07, 2.453], [6.651, 2.236, 9.39], [6.247, 8.19, 9.101], [2.862, 2.707, 5.582], [0.586, 3.027, 3.01], [0.309, 10.372, 10.14], [1.441, 8.997, 3.536], [3.854, 10.264, 3.501], [9.181, 10.305, 7.947], [4.355, 0.72, 10.798], [3.937, 3.553, 10.57], [6.649, 10.029, 5.479], [8.678, 3.521, 2.73], [1.761, 0.37, 4.844], [4.898, 7.543, 3.803], [9.475, 2.089, 9.398], [10.049, 6.029, 2.002], [1.515, 4.689, 0.964], [2.409, 7.384, 6.474], [6.302, 5.668, 9.645], [0.924, 9.565, 7.452], [4.811, 9.263, 0.829], [3.278, 6.952, 9.086], [3.308, 9.516, 9.536], [2.06, 9.945, 1.192], [6.373, 10.658, 8.034], [0.569, 1.628, 6.828], [10.597, 6.952, 5.224], [1.129, 7.496, 0.355], [6.556, 10.083, 2.569], [9.04, 5.495, 10.241], [4.27, 6.627, 1.306], [9.16, 4.174, 7.632], [8.187, 1.557, 6.796], [9.887, 3.06, 4.96], [1.802, 5.39, 4.026], [9.895, 9.732, 5.262], [5.914, 1.824, 2.096], [4.856, 5.095, 4.822], [9.474, 8.378, 10.353]], "Sn": [[7.988, 0.778, 8.717], [7.861, 7.22, 9.876], [8.055, 3.445, 5.953], [2.626, 3.048, 1.146], [2.011, 5.842, 7.805], [2.312, 0.127, 10.363], [10.407, 8.906, 8.662], [4.854, 0.15, 1.96], [2.621, 0.997, 6.65], [6.457, 6.304, 4.727]], "W": [[1.878, 10.742, 3.144], [9.802, 2.194, 3.083]], "Zn": [[7.148, 8.929, 7.225], [10.515, 1.226, 10.779], [6.298, 0.869, 6.221], [10.032, 0.383, 6.333], [0.639, 5.082, 2.591], [5.816, 3.421, 3.25], [2.779, 8.782, 7.821]]}}, "structure_relaxed_by_dft": {"cubic_cell_side_angstrom": 10.899, "positions_angstrom": {"In": [[6.043, 8.074, 2.06], [9.597, 7.458, 3.564], [5.493, 9.971, 9.817], [8.112, 9.977, 3.899], [0.22, 5.799, 10.483], [3.635, 5.861, 3.262], [0.053, 3.083, 8.138], [1.142, 3.652, 5.003], [5.232, 4.884, 0.559], [7.653, 4.037, 9.136], [8.202, 5.227, 1.551], [3.149, 7.893, 0.087], [9.729, 6.044, 6.83], [7.329, 1.761, 0.674], [4.726, 9.11, 5.14], [4.711, 3.552, 6.153], [10.837, 9.067, 0.943], [4.471, 2.256, 9.115], [5.15, 6.321, 8.033], [0.875, 8.583, 5.524]], "O": [[5.863, 7.43, 6.366], [0.258, 6.918, 8.403], [7.316, 7.046, 0.86], [4.022, 3.978, 2.307], [0.689, 4.729, 6.685], [1.388, 1.832, 0.105], [6.483, 5.261, 2.822], [7.548, 7.749, 3.806], [3.561, 10.06, 6.542], [2.571, 1.283, 8.643], [8.585, 7.552, 7.864], [8.176, 5.396, 5.287], [1.184, 4.466, 9.193], [7.093, 3.835, 0.444], [8.825, 1.033, 4.045], [0.304, 0.602, 2.729], [7.419, 10.857, 10.516], [2.973, 1.278, 2.284], [6.397, 2.641, 4.949], [9.313, 1.515, 1.341], [3.766, 4.738, 7.622], [4.656, 1.674, 7.092], [6.533, 4.216, 7.211], [9.459, 9.139, 2.393], [6.598, 2.223, 9.363], [6.22, 8.149, 9.08], [2.849, 2.647, 5.52], [0.619, 3.075, 2.968], [0.3, 10.348, 10.086], [1.391, 8.909, 3.463], [3.819, 10.209, 3.495], [9.147, 10.273, 7.906], [4.314, 0.734, 10.766], [3.884, 3.553, 10.578], [6.614, 10.008, 5.442], [8.684, 3.498, 2.685], [1.734, 0.219, 4.886], [4.885, 7.535, 3.781], [9.402, 2.115, 9.389], [10.005, 6.124, 2.016], [1.488, 4.729, 0.972], [2.459, 7.341, 6.443], [6.303, 5.621, 9.617], [0.944, 9.53, 7.412], [4.765, 9.234, 0.821], [3.308, 6.905, 9.052], [3.279, 9.488, 9.51], [2.024, 9.952, 1.202], [6.348, 10.61, 7.996], [0.541, 1.576, 6.809], [10.615, 6.896, 5.192], [1.141, 7.497, 0.318], [6.514, 10.086, 2.529], [9.027, 5.471, 10.217], [4.278, 6.596, 1.292], [9.154, 4.155, 7.602], [8.162, 1.553, 6.774], [9.899, 3.088, 4.93], [1.819, 5.418, 4.016], [9.825, 9.61, 5.218], [5.872, 1.822, 2.096], [4.835, 5.105, 4.841], [9.453, 8.339, 10.311]], "Sn": [[7.947, 0.77, 8.69], [7.837, 7.187, 9.841], [8.046, 3.433, 5.928], [2.554, 3.065, 1.201], [2.032, 5.803, 7.793], [2.287, 0.144, 10.323], [10.381, 8.884, 8.617], [4.802, 0.161, 1.94], [2.581, 0.963, 6.635], [6.453, 6.289, 4.703]], "W": [[1.877, 10.677, 3.134], [9.829, 2.178, 3.085]], "Zn": [[7.146, 8.897, 7.191], [10.46, 1.231, 10.748], [6.261, 0.866, 6.207], [9.965, 0.352, 6.255], [0.618, 5.179, 2.598], [5.793, 3.405, 3.237], [2.794, 8.73, 7.805]]}}, "run_times": ["r²SCAN response to a field in our DFT code, 3 runs (102 to 104 atoms): 30 to 35 s each on one H100."]}